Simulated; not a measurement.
{"formula": "LuTaO4", "space_group": "C2/c", "property": "effective masses", "method": {"name": "r²SCAN without spin–orbit coupling or phonons, as the bare bands' conductivity masses, averaged over each edge's carriers at 300 K", "program": "The DFT code and BoltzTraP2 26.3.1", "known_error": "In our tests against HSE06 with spin–orbit coupling, r²SCAN's mean masses were 8% off for the electrons of 12 semiconductors and 13% off for the holes of nine, which were mostly too light."}, "notes": ["A carrier's mass is the harmonic mean over directions.", "The distance to the next band is the least at one k-point, among the states within 0.1 eV of the edge.", "r²SCAN puts lutetium's filled 4f level too high, so it may form the valence top here or mix into it, where a real crystal's doesn't.", "Coordinates of k are in the reciprocal axes of the conventional cell.", "The remaining notes are on the crystal's structure and ground state.", "In a wide-gap oxide of Ti, V, Nb, Ta, Mo or W, the gap in r²SCAN is typically 0 to 15% below the measured edge of absorption, by our tests."], "values": {"electron_mass_mₑ": 1.7, "electron_masses_by_direction_mₑ": {"at 6° from c": 1.2, "at 6° from the normal to the bc plane": 2.1, "along b": 2.2}, "electron_density_of_states_mass_mₑ": 3.7, "effective_density_of_conduction_states_at_300_K_per_cm3": 1.8e+20, "conduction_bottom_at": "zone-boundary point k = (0, 1, 0)", "distance_to_the_next_conduction_band_eV": 0.07, "hole_mass_mₑ": 2.4, "hole_masses_by_direction_mₑ": {"at 23° from the normal to the bc plane": 1.2, "at 23° from c": 3.6, "along b": 6.2}, "hole_density_of_states_mass_mₑ": 3.0, "effective_density_of_valence_states_at_300_K_per_cm3": 1.3e+20, "valence_top_at": "Γ", "distance_to_the_next_valence_band_eV": 0.17}, "structure": {"cell": {"a": 6.919, "b": 10.831, "c": 5.025, "beta": 131.05}, "sites": [["Lu", "4e", 0, 0.1314, 0.25], ["Ta", "4e", 0, 0.6033, 0.25], ["O", "8f", 0.1612, 0.2888, 0.6608], ["O", "8f", 0.246, 0.4684, 0.2173]], "relaxed_in": "r²SCAN", "starting_structure": "a calculated one from the Materials Project"}, "ground_state": {"method": "r²SCAN", "program": "dft", "energy_above_hull_meV_per_atom": 0, "magnetic_order": "none"}, "run_times": {"this_property": ["r²SCAN single point with band energies, 5 runs (12 atoms, 75 k-points): from 7 s (bands at 305 k-points) to 16 s (bands at 265 k-points) on 16 vCPUs, summing to 52 s.", "r²SCAN single point with band energies (12 atoms, 75 k-points, bands at 1 k-point): 8 s on 4 vCPUs (AMD EPYC).", "BoltzTraP2, band interpolation and Boltzmann transport (12 atoms, 6 bands, 644 irreducible k-points): 10 s on 4 vCPUs (AMD EPYC).", "Together these used 15 vCPU-minutes."]}}